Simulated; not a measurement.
{"formula": "Zn2TeSe", "space_group": "Cm", "property": "point defect", "of": {"defect": "Se on Zn's site", "site": ["Zn", "2a", 0.2363, 0, 0.7482]}, "method": {"name": "HSE06 supercell at one k-point, with the atoms held where r²SCAN+rVV10 left them after a search in PBEsol, and corrected for its size", "program": "VASP 6.6.1, with our DFT code for the band gap and the permittivities, and pydefect 0.10.1 for the correction", "known_error": "This sort of defect wasn't checked systematically, but donors' levels deeper than 0.1 eV were 0.3 eV from measured ones on average, and anion vacancies' 0.5 eV."}, "notes": ["Charges from +4 to −2 were calculated, in a supercell of 48 atoms whose images lie 11.0 Å apart. There, at one mean-value k-point, away from Γ, VASP relaxed 29 defect structures with PBEsol, and then, with r²SCAN+rVV10, the best at each charge that the defect held. A relaxation stops, often at its first step in the second functional, once it is predicted to gain under 4 meV more in the first or 8 meV in the second, and that gain is counted. One that runs out of steps may have up to 50 meV left. The size correction (after Kumagai and Oba) uses a static permittivity of 9.9 to 10.1 by axis. Of three sites it is on the one that is lowest at a charge of +4, by 0.20 and 0.57 eV in PBEsol. Its other charges were started only there, and on another site its levels may differ. Of the four sites that Zn has, only three were calculated.", "Only the nearest neighbours are listed, so longer bonds may be left out.", "The remaining notes are on the crystal's structure and ground state.", "The gap in r²SCAN+rVV10 is typically 20 to 30% too narrow, by our tests.", "With spin–orbit coupling a gap in r²SCAN+rVV10 is usually too narrow, so it needn't be nearer the real one than the gap without."], "caution": "Some of these results are doubtful; see the notes after them.", "values": {"host_band_gap_eV": 2.1, "stable_charges": [1, 0, -2], "further_charges_may_be_stable": true, "transition_levels": [{"charges": "+1/0", "above_valence_band_eV": 0.35, "below_conduction_band_eV": 1.75}, {"charges": "0/-2", "above_valence_band_eV": 1.49, "below_conduction_band_eV": 0.62}]}, "structure": {"cell": {"a": 13.736, "b": 4.154, "c": 7.17, "beta": 100.22}, "sites": [["Zn", "2a", 0, 0, 0], ["Zn", "2a", 0.2363, 0, 0.7482], ["Zn", "2a", 0.4827, 0, 0.4668], ["Zn", "2a", 0.7463, 0, 0.2215], ["Te", "2a", 0.4301, 0, 0.8009], ["Te", "2a", 0.6761, 0, 0.54], ["Se", "2a", 0.1819, 0, 0.0543], ["Se", "2a", 0.9276, 0, 0.2906]], "relaxed_in": "r²SCAN+rVV10", "starting_structure": "a calculated one from the Alexandria database"}, "ground_state": {"method": "r²SCAN+rVV10", "program": "our DFT code", "energy_above_hull_meV_per_atom": 18, "magnetic_order": "none"}, "notes_on_the_results": {"notes": ["VASP then ran HSE06 on five of the defect's structures and on the perfect cell, with the atoms held. Those are the states that were stable in r²SCAN or might become so, and the hybrid hasn't tested any other charge. The valence-band top is the perfect cell's highest level, moved by r²SCAN's step from its k-point to the true top, and the gap of 2.1 eV is HSE06's by our DFT code. These values leave out spin–orbit coupling, which narrows the ground state's gap by 0.17 eV.", "As the Fermi level rises through the gap, the defect's charge goes from +1 to 0, then −2. (+1/0) lies 0.35 eV above the valence-band top and 1.75 eV below the conduction-band bottom. (0/−2) lies 1.49 eV above the valence-band top and 0.62 eV below the conduction-band bottom. It takes more than one electron at once, but there the charge −1 lies 0.06 eV higher, so near that a negative U isn't shown.", "Counting from the valence-band top, the study from r²SCAN+rVV10's energies, in the same gap, has (+1/0) at 0.39 eV; (0/−1) at 1.41 eV; (−1/−2) at 1.41 eV.", "At a charge of +1, with one unpaired electron and 83% of the atoms' spin on one Te and one Se, it has 3 Te at 2.65 to 3.21 Å and 1 Se at 2.76 Å, where Zn had 1 Se at 2.44 Å and 3 Te at 2.61 Å, and lies 0.6 Å off the site. At a charge of 0, it has 2 Te at 2.64 Å and 1 Se at 2.73 Å, where Zn had 1 Se at 2.44 Å and 3 Te at 2.61 Å (of which 1 Te is now 3.52 Å away), and lies 0.9 Å off the site. At a charge of −2, it has 2 Zn at 2.49 to 2.64 Å, 1 Se at 2.49 Å and 1 Te at 2.92 Å, where Zn had 1 Se at 2.44 Å and 3 Te at 2.61 Å (of which 2 Te are now 3.59 to 3.62 Å away), and lies 1.6 Å off the site, and one Se atom has moved 1.2 Å away from the defect's site.", "Another form of this crystal is 4 meV per atom lower, so this one may be unstable to a distortion that this supercell can't hold."]}, "run_times": {"this_property": ["Our DFT code, r²SCAN single point, 2 runs (8 atoms): 9 s (60 k-points) and 20 s (192 k-points) on 4 vCPUs (AMD EPYC).", "Our DFT code, r²SCAN single point with band energies, 4 runs (8 atoms): from 11 s (60 k-points, bands at 15 k-points) to 27 s (60 k-points, bands at 108 k-points) on 4 vCPUs (AMD EPYC), summing to 63 s.", "Our DFT code, HSE06 single point with band energies (8 atoms, 64 k-points, bands at 1 k-point): 72 s on 16 vCPUs (AMD EPYC).", "Our DFT code, r²SCAN DFPT Γ-point phonons, permittivity and Born charges with their ground state (8 atoms, 80 k-points, 480-point k-mesh for the density and further k-points of its own for the field's response): 2.2 min on 16 vCPUs (AMD EPYC).", "pydefect, finite-size charge corrections, 31 runs: 2 to 3 s each on 4 vCPUs, summing to 65 s.", "Its runs, timed or not, include those on the perfect crystal, and the semilocal search for the defect's structures."]}}